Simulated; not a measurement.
{"formula": "Ba4RhSbO8", "space_group": "Cmmm", "property": "point defect", "of": {"defect": "La on Ba's site", "site": ["Ba", "4i", 0, 0.3535, 0]}, "method": {"name": "r²SCAN supercell at one k-point, searched from several starting structures in PBEsol, relaxed in VASP, given its energies by single points in our DFT code, corrected for its size, and set against HSE06's band edges", "program": "VASP 6.6.1 for the supercells' structures, with our DFT code for their energies, our DFT code for the band edges and the permittivity, and pydefect 0.10.1 for the correction", "known_error": "Twenty donors' levels were 0.15 eV from measured ones on average, but the seven deeper than 0.1 eV were 0.4 off and the worst 1.4; formation energies were 0.5 eV off for Schottky and Frenkel pairs, nearly all in halides, and a like calculation of neutral oxygen vacancies was 0.8 eV off. All those tests but the oxygen vacancies' had VASP's energies for the supercells, and not our DFT code's. The cells weren't relaxed again in our DFT code, which would usually change the energies only slightly."}, "notes": ["Charges from +1 to −1 were calculated, in a supercell of 84 atoms whose images lie 11.5 Å apart. There, at one mean-value k-point, away from Γ, VASP relaxed eleven defect structures with PBEsol, and then, with r²SCAN, the best at each charge that the defect held. A relaxation stops, often at its first step in the second functional, once it is predicted to gain under 4 meV more in the first or 8 meV in the second, and that gain is counted. One that runs out of steps may have up to 50 meV left. The size correction (after Kumagai and Oba) uses a static permittivity of 12.8 to 15.8 by axis. Of two sites it is on the one that is lowest at a charge of +1, by 0.28 eV in PBEsol. Its other charges were started only there, and on another site its levels may differ.", "Only the nearest neighbours are listed, so longer bonds may be left out."], "caution": "Some of these results are doubtful; see the notes after them.", "structure": {"cell": {"a": 5.76, "b": 13.321, "c": 5.76}, "sites": [["Ba", "4i", 0, 0.3535, 0], ["Ba", "4j", 0, 0.144, 0.5], ["Rh", "2a", 0, 0, 0], ["Sb", "2c", 0.5, 0, 0.5], ["O", "4i", 0, 0.158, 0], ["O", "4j", 0, 0.3509, 0.5], ["O", "8o", 0.2535, 0, 0.2576]], "relaxed_in": "r²SCAN", "starting_structure": "a guess, made by putting other elements into another crystal's structure, and relaxing or resizing it with learned potentials"}, "values": {"host_band_gap_eV": 1.84, "stable_charges": [1, 0], "further_charges_may_be_stable": true, "transition_levels": [{"charges": "+1/0", "above_valence_band_eV": null, "below_conduction_band_eV": null}], "formation_energy_with_fermi_level_at_valence_band_top_eV": {"+1": -0.1, "0": null}, "formation_energy_with_fermi_level_in_mid_gap_eV": 0.83, "growth_for_these_energies": {"favours_the_defect": "most", "chemical_potentials_from_elements_at_0_K_eV": {"La": -6.74, "Ba": -3.62}, "in_equilibrium_with": ["elemental Rh", "solid Ba₆Rh₅O₁₅ (structure by analogy)", "solid Ba₃LaRhO₆ (structure by analogy)", "solid Ba₂LaSbO₆ from the Materials Project"]}}, "ground_state": {"method": "r²SCAN", "program": "our DFT code", "energy_above_hull_meV_per_atom": 0, "magnetic_order": "none"}, "notes_on_the_results": {"notes": ["Aligned by the mean electrostatic potential, HSE06's valence-band top lies 0.99 eV below r²SCAN's, and its conduction-band bottom 0.44 eV above r²SCAN's, whose gap is 0.42 eV with the supercell's settings. These values leave out spin–orbit coupling, which narrows the ground state's gap by 0.02 eV. Unless it is said below, a deep level stays put while those edges move, so its depth changes by that edge's shift.", "The formation energies and levels are from single points in our DFT code with r²SCAN, at the same k-point, on the structures that VASP relaxed: the perfect cell's and the defect's at a charge of +1. The elements' energies are our DFT code's too, as the chemical potentials are. The structures, the spins, the orbitals that decide which states count and the band masses are VASP's. So are r²SCAN's own gap and band edges above.", "The level (+1/0) isn't settled: at a charge of 0, not every starting structure settled in the search for a distortion that traps its electron. It isn't known whether the defect can turn negative.", "At a charge of +1, it has 9 O at 2.43 to 2.78 Å, where Ba had 9 O at 2.60 to 2.88 Å.", "Where La has a partly filled d or f shell, its levels are less sure, since r²SCAN misplaces such a shell. At a charge of −1 the extra electrons spread widely from each of the search's usual starting structures that settled in PBEsol, whose conduction band lies too low. So four distorted starting structures were relaxed again at a k-point where that band lies 0.40 eV higher. None gave a settled structure with those electrons localised in the gap. A DX centre isn't ruled out.", "These further numbers aren't settled. With a calculated band mass of 0.85 free-electron masses, a hydrogen-like model would bind the electron at a charge of 0 by roughly 0.053 eV.", "These numbers aren't settled, and are only for information. With the Fermi level at the valence-band top, the formation energy came out at 1.70 eV or less at a charge of 0. A bound isn't a run's energy, but that of the next charge with a weakly bound carrier added.", "O₂ is taken as no richer than at 1000 K and 1 bar, and all else is at 0 K. With the Fermi level less than 0.10 eV above the valence-band top its energy is below zero, so it would form until it had pushed the Fermi level back.", "The remaining notes are on the crystal's structure and ground state.", "In our tests on compounds of Rh, Ir, Pd, Pt or Au with oxygen or a halogen, so narrow a gap in r²SCAN was typically 45 to 65% narrower than HSE06's, which may itself be too wide."]}, "run_times": {"this_property": ["Our DFT code, r²SCAN single point (14 atoms, 48 k-points): 5 s on 4 vCPUs (AMD EPYC).", "Our DFT code, HSE06 single point with band energies (14 atoms, 90 k-points, bands at 4 k-points): 2.3 min on 16 vCPUs (Intel Xeon).", "Our DFT code, r²SCAN single point with band energies (14 atoms, 90 k-points, bands at 4 k-points): 10 s on 4 vCPUs (AMD EPYC).", "Our DFT code, r²SCAN DFPT Γ-point phonons, permittivity and Born charges with their ground state (14 atoms, 200 k-points, further k-points of its own for the field's response): 98 s on 16 vCPUs (AMD EPYC).", "pydefect, finite-size charge corrections, 10 runs: 2 s each on 4 vCPUs, summing to 20 s.", "Our DFT code, r²SCAN single point, 2 runs (84 atoms, 1 k-point): 23 s and 39 s (charged cell) on 4 vCPUs (Intel Xeon).", "Its runs, timed or not, include those on the perfect crystal, and any on an element, but not those behind its hull of competing phases."]}}